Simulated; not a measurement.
{"formula": "C15H11N3O4S", "space_group": "P2_1", "property": "relaxed structure and formation energy", "method": {"name": "r²SCAN+rVV10", "program": "dft", "known_error": "On molecular and organic crystals with hydrogen in our tests, none with a Hubbard U, it put 14 formation energies 0.1 eV per atom below their measured enthalpies, and made volumes 5% too small, on average. Its competing phases and elements may have used any of our builds. Put on one zero, their energies agreed within 0.13 meV per atom in nine of ten, but about one magnetic run in fifty ended in another state."}, "notes": ["The hull is built from a list of measured and predicted phases of these elements, in the same method. Most of those were relaxed by a learned potential and then loosely by DFT, which in a few left the potential's cell as it was.", "The formation energy leaves out zero-point energy, which matters with so much hydrogen, and in our tests those of compounds rich in N–H bonds lay 0.06 to 0.19 eV per atom below their measured enthalpies.", "The cohesive energy is relative to free atoms, and not to free molecules.", "An organic compound can lie far above the hull and still keep, since its bonds change only over high barriers.", "The groups are judged by their atoms' distances, and leave out bonds to metals.", "A label such as C1 counts that element's sites, in the structure's order.", "The formation energy is relative to graphite, H₂ molecules, O₂ molecules, N₂ molecules and orthorhombic S₈.", "Our list of phases has no other structure of this formula, so none was compared."], "caution": "Some of these results are doubtful; see the notes after them.", "values": {"formation_energy_eV_per_atom": -0.109, "energy_above_hull_meV_per_atom": 344, "cohesive_energy_eV_per_atom": 5.11, "band_gap_eV": 1.62, "gap_is_direct": true, "least_direct_gap_eV": 1.62, "density_g_per_cm3": 1.64, "volume_Å3_per_atom": 9.83, "magnetic_order": "none", "covalent_groups_of_non_metals_per_formula_unit": {"C15H11N3O4S": 1}, "dimensions_of_bonding": 0, "is_polar": true, "nearest_neighbours_Å": {"H–N": 1.02, "C–H": 1.08, "O–N": 1.23, "C–N": 1.32, "C–C": 1.37, "O–S": 1.43}, "neighbours": {"C1, C2, C3, C4, C5, C11, C13, C14 and C15": "1 H at 1.08 to 1.09 Å and 2 C at 1.37 to 1.41 Å (C–C–C 118 to 121°)", "C6, C9 and C12": "2 C at 1.38 to 1.43 Å and 1 N at 1.36 to 1.46 Å", "C7": "2 C at 1.39 Å (122° apart) and 1 S at 1.77 Å", "C8": "3 C (2 at 1.41 and 1 at 1.43 Å)", "C10": "1 H at 1.09 Å, 1 N at 1.32 Å and 1 C at 1.41 Å (N–C–C 124°)", "H1, H2, H3, H4, H5, H6, H7, H8, H10 and H11": "1 C at 1.08 to 1.09 Å", "H9": "1 N at 1.02 Å, facing 1 O at 1.98 Å (N–H···O 146°)", "O1 and O4": "1 S at 1.43 to 1.44 Å", "O2 and O3": "1 N at 1.23 Å", "N1": "2 O at 1.23 Å (124° apart) and 1 C at 1.46 Å", "N2": "1 H at 1.02 Å, 1 C at 1.41 Å and 1 S at 1.64 Å (C–N–S 123°)", "N3": "2 C at 1.32 and 1.36 Å (118° apart)", "S": "2 O at 1.43 and 1.44 Å (120° apart), 1 N at 1.64 Å and 1 C at 1.77 Å"}, "lowest_mixture_of_other_formulas": [{"formula": "C", "share_of_atoms": 0.426}, {"formula": "(NH4)2SO4", "space_group": "Pna2_1", "share_of_atoms": 0.331, "formation_energy_eV_per_atom": -0.92, "structure_is_from": "the Materials Project"}, {"formula": "NH4CH2O2N", "space_group": "Ibam", "share_of_atoms": 0.162, "formation_energy_eV_per_atom": -0.731, "structure_is_from": "the Materials Project"}, {"formula": "(NH4)2S", "space_group": "Fm-3m", "share_of_atoms": 0.081, "formation_energy_eV_per_atom": -0.377, "structure_is_from": "OQMD"}], "energy_above_that_mixture_meV_per_atom": 344}, "structure": {"cell": {"a": 4.916, "b": 20.095, "c": 6.859, "beta": 99.56}, "sites": [["C", "2a", 0.0011, 0, 0.4636], ["C", "2a", -0.0226, 0.2495, 0.6263], ["C", "2a", 0.0121, 0.4649, 0.7117], ["C", "2a", 0.0684, 0.2682, 0.4557], ["C", "2a", 0.0891, 0.1937, 0.7341], ["C", "2a", 0.1878, 0.9171, 0.2756], ["C", "2a", 0.2126, 0.9857, 0.6199], ["C", "2a", 0.2706, 0.2296, 0.3834], ["C", "2a", 0.2864, 0.1552, 0.6673], ["C", "2a", 0.3516, 0.6468, 0.7449], ["C", "2a", 0.3977, 0.902, 0.4313], ["C", "2a", 0.3778, 0.1712, 0.4868], ["C", "2a", 0.3724, 0.2456, 0.2087], ["C", "2a", 0.4099, 0.9368, 0.607], ["C", "2a", 0.4385, 0.7044, 0.8548], ["H", "2a", -0.0158, 0.3114, 0.3718], ["H", "2a", 0.0244, 0.1808, 0.8725], ["H", "2a", 0.1516, 0.5379, 0.5214], ["H", "2a", 0.1832, 0.7774, 0.3199], ["H", "2a", 0.1717, 0.4748, 0.837], ["H", "2a", 0.2056, 0.6132, 0.7968], ["H", "2a", 0.3006, 0.2904, 0.1276], ["H", "2a", 0.3567, 0.7157, 0.9881], ["H", "2a", 0.3943, 0.5896, 0.2475], ["H", "2a", 0.4297, 0.4267, 0.268], ["H", "2a", 0.4516, 0.3642, 0.5861], ["O", "2a", 0.0219, 0.5564, 0.1349], ["O", "2a", 0.0148, 0.392, 0.0446], ["O", "2a", 0.3692, 0.8431, 0.0742], ["O", "2a", 0.4288, 0.0018, 0.9889], ["N", "2a", 0.18, 0.8816, 0.0886], ["N", "2a", 0.4145, 0.102, 0.7811], ["N", "2a", 0.4365, 0.6306, 0.5789], ["S", "2a", 0.2478, 0.0354, 0.8349]], "relaxed_in": "r²SCAN+rVV10", "before_relaxation": {"source": "a measured one from the Crystallography Open Database", "space_group": "P2_1", "cell": {"a": 5.013, "b": 20.636, "c": 6.966, "beta": 99.28}, "sites": [["C", "2a", 0.0071, 0, 0.4487], ["C", "2a", 0.0121, 0.2461, 0.6217], ["C", "2a", 0.0134, 0.4655, 0.7229], ["C", "2a", 0.1016, 0.2645, 0.4552], ["C", "2a", 0.115, 0.1908, 0.7246], ["C", "2a", 0.1745, 0.9176, 0.2634], ["C", "2a", 0.2116, 0.9863, 0.6013], ["C", "2a", 0.2947, 0.2259, 0.3802], ["C", "2a", 0.3033, 0.1523, 0.6567], ["C", "2a", 0.3424, 0.6454, 0.7506], ["C", "2a", 0.3839, 0.9032, 0.4146], ["C", "2a", 0.3943, 0.169, 0.4802], ["C", "2a", 0.3954, 0.2418, 0.2091], ["C", "2a", 0.4028, 0.9383, 0.5842], ["C", "2a", 0.426, 0.7018, 0.8547], ["H", "2a", 0.0362, 0.3022, 0.3912], ["H", "2a", 0.0552, 0.18, 0.8401], ["H", "2a", 0.1172, 0.5325, 0.5383], ["H", "2a", 0.1197, 0.7706, 0.3322], ["H", "2a", 0.1502, 0.4743, 0.8265], ["H", "2a", 0.2216, 0.6181, 0.7996], ["H", "2a", 0.3393, 0.2794, 0.1411], ["H", "2a", 0.3581, 0.7117, 0.9679], ["H", "2a", 0.4056, 0.5999, 0.1911], ["H", "2a", 0.4581, 0.43, 0.3132], ["H", "2a", 0.4922, 0.3707, 0.5989], ["O", "2a", 0.0106, 0.5561, 0.1591], ["O", "2a", 0.0368, 0.3913, 0.047], ["O", "2a", 0.3307, 0.8421, 0.0663], ["O", "2a", 0.4238, 0.0004, 0.9625], ["N", "2a", 0.1571, 0.8811, 0.0814], ["N", "2a", 0.4238, 0.0988, 0.7656], ["N", "2a", 0.4249, 0.6285, 0.587], ["S", "2a", 0.2523, 0.0348, 0.8125]]}}, "measured": ["Measured at 299 K: a = 5.013 Å, b = 20.636 Å, c = 6.966 Å and β = 99.28° (Acta Crystallographica E, 2005; COD 2207360). The relaxed volume is 6.0% smaller. In the measured cell, the relaxed fractional coordinates put every atom but H within 0.20 Å of its measured place, and every H within 0.48 Å. A measured place of H is often rough, above all where it was found with X-rays, which hardly see H and put it too near the atom that it is bonded to."], "notes_on_the_results": {"notes": ["DFT reaches this structure both by itself and after a learned potential has taken the relaxation's first steps. No distortion of lower symmetry was looked for, except any that an order of spins or orbitals brings, so the crystal may be unstable against one.", "Its volume ends 6% smaller than in the measured structure from which it began. The calculation leaves out thermal and zero-point expansion.", "The strongest bonds, judged by their lengths, form separate C₁₅H₁₁O₄N₃S groups, and the shortest contact between those is H–O at 1.98 Å. Between atoms other than H it is O–N at 2.84 Å.", "No moments survive from a start with parallel spins.", "The band gap is direct, at the zone-boundary point k = (0.5, 0, 0). Here k is in the reciprocal axes of the conventional cell.", "In our tests on crystals of molecules, so narrow a gap in r²SCAN+rVV10 was typically 25 to 40% narrower than HSE06's, which may itself be too narrow."]}, "run_times": {"relaxation_and_ground_state": ["The learned potential PET-MAD, first guess at the structure, which DFT may not use (68 atoms): 40 s on 4 vCPUs (Intel Xeon).", "r²SCAN+rVV10 single point, 2 runs (68 atoms, 16 k-points, spin-polarised): 66 s each on 16 vCPUs (Intel Xeon).", "r²SCAN+rVV10 relaxation, 4 runs (68 atoms): from 18 s (16 k-points, 2 steps) to 71 s (16 k-points, 15 steps) on 16 vCPUs, summing to 2.8 min.", "r²SCAN+rVV10 single point with band energies, 2 runs (68 atoms, 16 k-points): 26 s (bands at 5 k-points) and 54 s (bands at 50 k-points) on 16 vCPUs (Intel Xeon).", "Together these used 1.7 vCPU-hours."]}}